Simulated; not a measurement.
{"formula": "Zr2Ni2Cu", "space_group": "P4/mbm", "property": "plasma frequency and Fermi velocity", "method": {"name": "r²SCAN", "program": "The DFT code and BoltzTraP2 26.3.1", "known_error": "In our tests on 28 metals, its plasma frequencies missed the measured ones by 13% in the median and were mostly too high, most of all in the magnets Fe and FeSn, at 1.7 and 2.6 times the measured."}, "notes": ["BoltzTraP2 interpolated the bands from 336 irreducible k-points. The sums over the Fermi surface are at 300 K, without spin–orbit coupling. The plasma frequency is Drude's, unscreened. All electrons are taken to have one mean free path λ, which isn't calculated. Correlations that make electrons heavier are left out."], "structure": {"cell": {"a": 6.874, "c": 3.312}, "sites": [["Zr", "4g", 0.1764, 0.6764, 0], ["Ni", "4h", 0.3742, 0.8742, 0.5], ["Cu", "2b", 0, 0, 0.5]], "relaxed_in": "r²SCAN", "starting_structure": "a calculated one from the Alexandria database"}, "values": {"plasma_frequency_eV": 4.11, "rms_fermi_velocity_1e5_m_per_s": 3.89, "resistivity_times_mean_free_path_1e-16_ohm_m2": 12.0, "lowest_plasma_frequency_eV": 3.75, "highest_plasma_frequency_eV": 4.75, "resistivity_times_mean_free_path_along_best_axis_1e-16_ohm_m2": 9.64, "resistivity_times_mean_free_path_along_worst_axis_1e-16_ohm_m2": 13.6}, "ground_state": {"method": "r²SCAN", "program": "dft", "energy_above_hull_meV_per_atom": 57, "magnetic_order": "none"}, "notes_on_the_results": {"notes": ["The plasma frequency is 3.75 eV in the ab plane and 4.75 along c, with a root mean square of 4.11. On their own k-mesh, these sums have 0.67 states per eV and atom at the Fermi level.", "The resistivity times λ is 13.6 × 10⁻¹⁶ Ω m² in the ab plane and 9.64 along c, with a harmonic mean of 12.0.", "The remaining notes are on the crystal's structure and ground state.", "Another structure of this formula, one from Alexandria in space group Immm, lies 17 meV per atom below the crystal."]}, "run_times": {"this_property": ["r²SCAN single point with band energies (10 atoms, 256 k-points, bands at 60 k-points): 18 s on 4 vCPUs (Intel Xeon).", "r²SCAN single point with band energies, 4 runs (10 atoms, 256 k-points): from 13 s (bands at 140 k-points) to 27 s (bands at 320 k-points) on 16 vCPUs (Intel Xeon), summing to 74 s.", "BoltzTraP2, band interpolation and Boltzmann transport, 3 runs (10 atoms, 10 bands): from 3 s (60 irreducible k-points) to 4 s (336 irreducible k-points) on 4 vCPUs (Intel Xeon), summing to 10 s.", "Together these used 22 vCPU-minutes."]}}